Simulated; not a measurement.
{"formula": "CaZnSbH", "space_group": "P3m1", "property": "orbital make-up of the electronic states", "method": {"name": "r²SCAN, with Löwdin's projections of the states", "program": "our DFT code", "known_error": "In our tests on 61 crystals, our DFT code and VASP agreed within 0.05 eV on a centre and 1 point on a share nine times in ten, but another choice of orbitals often changes a share by 10 to 60% of itself, and typically moves a centre by 0.1 eV, or by 0.3 for an early metal's d and 0.7 for a metal's p."}, "notes": ["Our DFT code projects the states on free atoms' orbitals, made orthogonal by Löwdin's method, and our own script averages over energy, so counts and shares are approximate.", "A shell's centre is the mean energy of the middle 80% of its filled states, over all its element's atoms, and its marks are the means around their 10% and 90% points. Its count includes its share of the bonds, so a formally empty shell has one too.", "In our tests against measurement (in arXiv:1505.05245 and arXiv:2007.11150), r²SCAN put the d states of Zn and Cd 1.6 to 3.2 eV too high.", "Energies are from the valence-band top, and states are counted down to −12 eV, or −17 for Zn 3d, Sb 5s and Sb 5p. A shell may have gaps between its marks, so its centre is a mean and needn't be a level. Weight in a distant band can pull a mark far out, and the centre too.", "The shares of the highest filled and the lowest empty state are means over any states that are degenerate with them. Those within 0.3 eV can differ, since a flatter band nearby can outweigh that state.", "The empty d shell of Ca is projected on for the shares, and not for the counts.", "The d shell of Ca is wide enough to take in part of the neighbours' states, so its weight in the filled states can be too high.", "These states are calculated without spin–orbit coupling, which would split Sb 5p.", "The remaining notes are on the crystal's structure and ground state.", "The gap in r²SCAN is typically 20 to 30% too narrow, by our tests.", "With spin–orbit coupling a gap in r²SCAN is usually too narrow, so it needn't be nearer the real one than the gap without."], "caution": "Some of these results are doubtful; see the notes after them.", "structure": {"cell": {"a": 4.332, "c": 4.825}, "sites": [["Ca", "1a", 0, 0, 0], ["Zn", "1b", "1/3", "2/3", 0.3966], ["Sb", "1c", "2/3", "1/3", 0.5559], ["H", "1b", "1/3", "2/3", 0.0502]], "relaxed_in": "r²SCAN", "starting_structure": "a calculated one from the Alexandria database"}, "values": {"filled_shells": {"Zn 3d": {"electrons_per_atom": 10.0, "centre_eV": -7.63, "lower_mark_eV": -7.9, "upper_mark_eV": -7.3}, "Sb 5s": {"electrons_per_atom": 1.8, "centre_eV": -9.37, "lower_mark_eV": -10.4, "upper_mark_eV": -5.6}, "Sb 5p": {"electrons_per_atom": 4.8, "centre_eV": -2.33, "lower_mark_eV": -5.2, "upper_mark_eV": -1.0}, "H 1s": {"electrons_per_atom": 1.6, "centre_eV": -4.56, "lower_mark_eV": -7.7, "upper_mark_eV": -1.4}}, "shares_within_0.3_eV_of_the_valence_band_top_percent": {"Sb 5p": 76, "H 1s": 8, "Ca 3d": 8, "Zn 3d": 3, "the rest": 5}, "shares_within_0.3_eV_of_the_conduction_band_bottom_percent": {"Ca 3d": 38, "Sb 5p": 5, "Sb 5s": 5, "H 1s": 2, "Zn 3d": 1, "the rest": 50}, "shares_of_the_highest_filled_state_percent": {"Sb 5p": 89, "Zn 3d": 3, "Ca 3d": 3, "the rest": 5}, "shares_of_the_lowest_empty_state_percent": {"Ca 3d": 28, "Sb 5s": 7, "Sb 5p": 4, "H 1s": 1, "Zn 3d": 1, "the rest": 59}}, "ground_state": {"method": "r²SCAN", "program": "our DFT code", "energy_above_hull_meV_per_atom": 0, "magnetic_order": "none"}, "notes_on_the_results": {"notes": ["The rest of the states lies in shells that aren't named, such as most elements' outer s, or in no orbital, as between the atoms. At the conduction-band bottom it is so large that the named shells are a poor description. Most metals' empty p shells aren't projected on, so their neighbours' counts and shares take in part of that weight."]}, "run_times": {"this_property": ["Our DFT code, r²SCAN single point with density of states, 2 runs (4 atoms, 245 k-points, 2,700-point k-mesh for the density of states): 24 s each on 4 vCPUs (Intel Xeon).", "Of these, the runs added for the analysis of the shells (methods run: r²SCAN) used 96 vCPU-seconds.", "Of these, the runs added for the analysis of the band edges (methods run: r²SCAN) used 96 vCPU-seconds.", "A calculation may also rest on runs that weren't added for it."]}}